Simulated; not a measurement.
{"formula": "Ti4NiSi", "space_group": "P4/mcc", "property": "plasma frequency and Fermi velocity", "method": {"name": "r²SCAN", "program": "The DFT code and BoltzTraP2 26.3.1", "known_error": "In our tests on 28 metals, its plasma frequencies missed the measured ones by 13% in the median and were mostly too high, most of all in the magnets Fe and FeSn, at 1.7 and 2.6 times the measured."}, "notes": ["BoltzTraP2 interpolated the bands from 1280 irreducible k-points. The sums over the Fermi surface are at 300 K, without spin–orbit coupling. The plasma frequency is Drude's, unscreened. All electrons are taken to have one mean free path λ, which isn't calculated. Correlations that make electrons heavier are left out.", "These are the figures of the magnetic order that is given, and can change much with that order."], "caution": "The crystal's structure or ground state is in some doubt; see the notes after the results.", "structure": {"cell": {"a": 6.095, "c": 4.926}, "sites": [["Ti", "8m", 0.155, 0.3379, 0], ["Ni", "2a", 0, 0, 0.25], ["Si", "2c", 0.5, 0.5, 0.25]], "relaxed_in": "r²SCAN", "starting_structure": "a calculated one from the Alexandria database"}, "values": {"plasma_frequency_eV": 1.98, "rms_fermi_velocity_1e5_m_per_s": 1.69, "resistivity_times_mean_free_path_1e-16_ohm_m2": 23.2, "lowest_plasma_frequency_eV": 1.88, "highest_plasma_frequency_eV": 2.16, "resistivity_times_mean_free_path_along_best_axis_1e-16_ohm_m2": 19.4, "resistivity_times_mean_free_path_along_worst_axis_1e-16_ohm_m2": 25.7}, "ground_state": {"method": "r²SCAN", "program": "dft", "energy_above_hull_meV_per_atom": 32, "magnetic_order": "antiferromagnetic"}, "notes_on_the_results": {"notes": ["The plasma frequency is 1.88 eV in the ab plane and 2.16 along c, with a root mean square of 1.98. On their own k-mesh, these sums have 0.80 states per eV and atom at the Fermi level.", "The resistivity times λ is 25.7 × 10⁻¹⁶ Ω m² in the ab plane and 19.4 along c, with a harmonic mean of 23.2.", "The remaining notes are on the crystal's structure and ground state.", "DFT often gives a metal weak moments that the real one lacks, so this one's may not be real."]}, "run_times": {"this_property": ["r²SCAN single point with band energies, 8 runs (12 atoms, 448 k-points, spin-polarised): from 24 s (bands at 76 k-points) to 45 s (bands at 640 k-points) on 16 vCPUs (AMD EPYC), summing to 5.0 min.", "BoltzTraP2, band interpolation and Boltzmann transport, 4 runs (12 atoms): from 5 s (20 bands, 76 irreducible k-points) to 15 s (20 bands, 1,280 irreducible k-points) on 4 vCPUs (AMD EPYC), summing to 33 s.", "Together these used 81 vCPU-minutes."]}}